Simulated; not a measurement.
{"formula": "Er2Rh3Si", "space_group": "R-3m", "property": "phonon-limited electrical resistivity", "method": {"name": "Harmonic phonons and their coupling to the electrons by linear response in r²SCAN, without spin–orbit coupling, and then the Boltzmann equation, whose result our own script scales to the converged plasma energy", "program": "our DFT code", "known_error": "In our tests it gave 0.35 to 1.6 times the measured resistivities of 37 compounds, and typically 0.85 times, but no crystal in those tests has 4f moments."}, "notes": ["The mesh of phonons stands for a supercell 11 Å wide. The electrons' smearing of 0.4 eV, with which the phonons were calculated, can hide a weak charge-density wave. For the sums over the Fermi surface, the phonons and their coupling were interpolated onto a much denser mesh.", "The resistivity that is given without an axis is the inverse of the conductivity's mean over directions, the mean free path is a mean too, and the plasma energy a root mean square.", "The 4f moments of Er, which would scatter the carriers too, are left out.", "In our tests on 20 superconductors, λ in r²SCAN was typically 1.5 times the value inferred from experiment.", "The remaining notes are on the crystal's structure and ground state.", "Er is calculated as trivalent, with its 4f electrons held in the core, so their moment and levels are left out. Its PAW file is pslibrary's, regenerated with an added f projector that was set by agreement with VASP."], "caution": "Some of these results are doubtful; see the notes after them.", "values": {"resistivity_300K_microohm_cm": 25, "resistivity_by_axis_300K_microohm_cm": {"a": 39, "c": 15}, "resistivity_rise_300K_percent_per_K": 0.36, "resistivity_77K_microohm_cm": 4.3, "resistivity_of_8nm_wire_along_best_of_three_axes_300K_microohm_cm": 21, "current_weighted_mean_free_path_300K_nm": 6.4, "drude_lifetime_300K_fs": 9.5, "electronic_thermal_conductivity_by_wiedemann_franz_300K_W_per_m_K": 29, "plasma_energy_eV": 4.5, "plasma_energy_by_axis_eV": {"a": 3.5, "c": 6.0}, "root_mean_square_fermi_speed_1e6_m_per_s": 0.52, "states_of_both_spins_at_fermi_level_per_eV_per_atom": 0.49, "electron_phonon_coupling_lambda": 0.49, "transport_electron_phonon_coupling": 0.47, "phonon_energy_below_which_half_of_the_transport_coupling_lies_meV": 14, "phonon_energy_below_which_half_of_the_resistivity_at_77K_lies_meV": 11}, "structure": {"cell": {"a": 5.521, "c": 11.462}, "sites": [["Er", "6c", 0, 0, 0.3701], ["Rh", "9d", 0.5, 0, 0.5], ["Si", "3a", 0, 0, 0]], "relaxed_in": "r²SCAN", "starting_structure": "a calculated one from the Materials Project"}, "ground_state": {"method": "r²SCAN", "program": "our DFT code", "energy_above_hull_meV_per_atom": 10, "magnetic_order_without_4f_moments": "none"}, "notes_on_the_results": {"notes": ["In μΩ cm, the resistivity is 1207 times the transport coupling, λ_tr, over the square of the plasma energy in eV, times 0.96 for how fully 300 K excites the phonons, and times 0.95 for the rest: the current favours the states that scatter least, and the bands change within kT of the Fermi level. The rise with temperature and the value at 77 K are by Ziman's formula, which at 77 K lay 10 to 80% above the full Boltzmann equation in our tests.", "The wire is a square one along c, the best of three directions at right angles, whose walls scatter every electron diffusely. Wires in other directions may differ: in our two tests on cubic metals, they gave up to 7% more in NiAl, and about twice as much in ReO₃.", "The mean free path isn't scaled to the converged plasma energy, and its convergence with the mesh for the Fermi surface wasn't checked. With an eighth of the points on the mesh for the Fermi surface, the resistivity comes out within 1%, and the wire's differs by under 1%. The full mesh's density of states is within 3% of the converged one. The phonons' own mesh wasn't refined. At q = (0, 0, 1.5) and q = (0.5, 0, 0.5) in the reciprocal axes of the cell that is given, where a distortion would double the primitive cell, the phonons are merely interpolated, so an instability there could be missed."]}, "run_times": {"this_property": ["Our DFT code, r²SCAN single point, 2 runs (6 atoms): 4 s (80 k-points) and 8 s (10×10×10 k-mesh) on 4 vCPUs (AMD EPYC).", "Our DFT code, r²SCAN relaxation (6 atoms, 500 k-points, 2 steps): 7 s on 4 vCPUs (AMD EPYC).", "Our DFT code, r²SCAN DFPT electron–phonon coupling with its ground state, Boltzmann resistivity and Eliashberg equations (6 atoms, 432 k-points, 16-point q-mesh, 8,192-point fine k- and q-mesh): 15 min on 60 vCPUs (Intel Xeon).", "Together these used 15 vCPU-hours."]}}